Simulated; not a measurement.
{"formula": "CsKV2Cl8", "space_group": "R-3", "property": "effective masses", "method": {"name": "r²SCAN+U+rVV10 without spin–orbit coupling or phonons, as the bare bands' conductivity masses, averaged over each edge's carriers at 300 K", "program": "The DFT code and BoltzTraP2 26.3.1"}, "notes": ["A carrier's mass is the harmonic mean over directions.", "The distance to the next band is the least at one k-point, among the states within 0.1 eV of the edge.", "A density-of-states mass is that of one band with both spins which would hold as many carriers.", "The moments are held in their order, which a real crystal may have lost at 300 K. Another order, even of nearly the same energy, can halve or double a heavy mass.", "These masses can depend strongly on the U, and with the same U two codes differed by a quarter in one of our tests. Real carriers in such a crystal may hop as small polarons, which are left out.", "Coordinates of k are in the reciprocal axes of the conventional cell.", "The remaining notes are on the crystal's structure and ground state.", "In our tests on five chlorides and bromides, the gap in r²SCAN with a U was up to 1.5 eV too narrow.", "r²SCAN+U+rVV10 can choose the wrong magnetic order, or give one to a crystal that really has none."], "caution": "Some of these results are doubtful; see the notes after them.", "values": {"electron_mass_mₑ": 18, "electron_masses_by_direction_mₑ": {"in the ab plane": 19, "along c": 17}, "electron_density_of_states_mass_mₑ": 15, "effective_density_of_conduction_states_at_300_K_per_cm3": 1.4e+21, "conduction_bottom_at": "near k = (0.45, −0.43, 1.24)", "distance_to_the_next_conduction_band_of_its_spin_eV": 0.0, "distance_to_the_conduction_bottom_of_the_other_spin_eV": 0.87, "hole_mass_mₑ": 14, "hole_masses_by_direction_mₑ": {"in the ab plane": 17, "along c": 11}, "hole_density_of_states_mass_mₑ": 9.8, "effective_density_of_valence_states_at_300_K_per_cm3": 7.7e+20, "valence_top_at": "near k = (0.45, −0.43, 1.24)", "distance_to_the_next_valence_band_of_its_spin_eV": 0.0, "distance_to_the_valence_top_of_the_other_spin_eV": 1.74}, "structure": {"cell": {"a": 6.731, "c": 28.022}, "sites": [["Cs", "3a", 0, 0, 0], ["K", "3b", 0, 0, 0.5], ["V", "6c", 0, 0, 0.2548], ["Cl", "6c", 0, 0, 0.3345], ["Cl", "18f", -0.0037, 0.3809, 0.4375]], "relaxed_in": "r²SCAN+U+rVV10 (U = 1 eV on V)", "starting_structure": "a calculated one from the Alexandria database"}, "ground_state": {"method": "r²SCAN+U+rVV10", "program": "dft", "energy_above_hull_meV_per_atom": 86, "magnetic_order": "ferromagnetic", "kind_of_order_is_decided_in_this_method": false}, "notes_on_the_results": {"notes": ["The remaining notes are on the crystal's structure and ground state.", "The magnetic order is undecided, since the lowest states are too close to rank with confidence.", "The gap depends on the order: in r²SCAN+U+rVV10 and on the same k-points, another state, with opposed spins and no net moment, has a gap that is 0.05 eV wider."], "on_the_method": {"known_error": "We have no test on magnets or on bands as narrow as its electrons' and holes', whose masses depend strongly on the functional and the U, and whose real carriers often hop as small polarons."}}, "run_times": {"this_property": ["r²SCAN+U+rVV10 single point with band energies, 6 runs (12 atoms, 128 k-points, spin-polarised): from 13 s (bands at 1 k-point) to 51 s (bands at 320 k-points) on 16 vCPUs (Intel Xeon), summing to 3.1 min.", "BoltzTraP2, band interpolation and Boltzmann transport (12 atoms, 10 bands, 286 irreducible k-points): 6 s on 4 vCPUs (Intel Xeon).", "Together these used 51 vCPU-minutes."]}}